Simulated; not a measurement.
{"formula": "TeO2", "space_group": "Pbca", "property": "orbital make-up of the electronic states", "method": {"name": "r²SCAN+rVV10, with Löwdin's projections of the states", "program": "our DFT code", "known_error": "In our tests on 61 crystals, our DFT code and VASP agreed within 0.05 eV on a centre and 1 point on a share nine times in ten, but another choice of orbitals often changes a share by 10 to 60% of itself, and typically moves a centre by 0.1 eV, or by 0.3 for an early metal's d and 0.7 for a metal's p."}, "notes": ["Our DFT code projects the states on free atoms' orbitals, made orthogonal by Löwdin's method, and our own script averages over energy, so counts and shares are approximate.", "A shell's centre is the mean energy of the middle 80% of its filled states, over all its element's atoms, and its marks are the means around their 10% and 90% points. Its count includes its share of the bonds, so a formally empty shell has one too.", "What a shell has below the lowest energy that is counted, as in the 2s bands of N, O and F, is left out, so its count can be short.", "Energies are from the valence-band top, and states are counted down to −12 eV, or −17 for Te 5s. A shell may have gaps between its marks, so its centre is a mean and needn't be a level. Weight in a distant band can pull a mark far out, and the centre too.", "The shares of the highest filled and the lowest empty state are means over any states that are degenerate with them. Those within 0.3 eV can differ, since a flatter band nearby can outweigh that state.", "The rest of the states lies in shells that aren't named, such as most elements' outer s, or in no orbital, as between the atoms.", "These states are calculated without spin–orbit coupling, which would split Te 5p.", "The remaining notes are on the crystal's structure and ground state.", "A crystal with this formula and space group has been made, but this one began from another, predicted structure, and needn't have the same arrangement of atoms.", "The gap in r²SCAN+rVV10 is typically 20 to 30% too narrow, by our tests."], "structure": {"cell": {"a": 5.21, "b": 13.784, "c": 5.105}, "sites": [["Te", "8c", 0.1869, 0.1276, 0.0755], ["O", "8c", 0.0171, 0.2076, 0.3325], ["O", "8c", 0.1375, 0.5476, 0.3272]], "relaxed_in": "r²SCAN+rVV10", "starting_structure": "a calculated one from the Alexandria database"}, "values": {"filled_shells": {"Te 5s": {"electrons_per_atom": 1.5, "centre_eV": -8.86, "lower_mark_eV": -11.9, "upper_mark_eV": -1.4}, "Te 5p": {"electrons_per_atom": 1.9, "centre_eV": -4.69, "lower_mark_eV": -6.9, "upper_mark_eV": -1.5}, "O 2p": {"electrons_per_atom": 4.9, "centre_eV": -3.25, "lower_mark_eV": -6.9, "upper_mark_eV": -1.2}}, "shares_within_0.3_eV_of_the_valence_band_top_percent": {"O 2p": 68, "Te 5p": 15, "Te 5s": 15, "the rest": 3}, "shares_within_0.3_eV_of_the_conduction_band_bottom_percent": {"Te 5p": 67, "O 2p": 13, "Te 5s": 1, "the rest": 19}, "shares_of_the_highest_filled_state_percent": {"O 2p": 68, "Te 5s": 16, "Te 5p": 14, "the rest": 2}, "shares_of_the_lowest_empty_state_percent": {"Te 5p": 67, "O 2p": 14, "the rest": 18}}, "ground_state": {"method": "r²SCAN+rVV10", "program": "our DFT code", "energy_above_hull_meV_per_atom": 9, "magnetic_order": "none"}, "notes_on_the_results": {"notes": ["The remaining notes are on the crystal's structure and ground state.", "The crystal lies 9 meV per atom above another structure of this formula, a measured one (COD 1530871) in space group P4_32_12, whose strongest bonds, judged by their lengths, form a three-dimensional network."]}, "run_times": {"this_property": ["Our DFT code, r²SCAN+rVV10 single point with density of states (24 atoms, 75 k-points, 484-point k-mesh for the density of states): 34 s on 16 vCPUs (AMD EPYC)."]}}